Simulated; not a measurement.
{"step": "cyclo[CCCHCHCH]* → CHCHCHCC*", "face": "CoSi₂(111)", "about": "Part of a network of reactions for the thermal atomic layer deposition of CoSi2 on itself. The slab was cut from the crystal at rev-vdW-DF2's lattice (a = 5.349 Å), and is 10.7 Å thick, with its lowest 50% of atoms held and Si outermost. In rev-vdW-DF2 it had the lowest surface energy of 18 endings of 9 low-index faces that aren't polar, each in its smallest cell, at chemical potentials midway between those of the film's equilibria with its two neighbouring solids. In rev-vdW-DF2's tests of this slab with Cl, CO and an adatom, a finer k-mesh than the energies' moved an energy of adsorption by up to 0.02 eV (1.6%), a wider cell (where the site was the same) by 0.01 eV (1.2%), and more held layers by 0.09 eV (7.5%), where the percentages are of those energies' mean size.", "method": "Plane-wave PAW DFT in our DFT code. rev-vdW-DF2 made the structures and vibrations, from starts that learned potentials proposed, and r²SCAN+rVV10, optB88-vdW and RPBE are single points on those structures. optB88-vdW is close kin to rev-vdW-DF2, so their agreement shows little, and RPBE has no dispersion, so it binds large fragments too weakly. A star marks what is adsorbed. Each fragment is alone in its cell on a clean face, where a film that grows is crowded and rough. Energies are electronic, with no zero-point energy unless they say so. The slab is Co36Si72, with its lowest 54 atoms held, in a cell of 1.12 nm² by 27.5 Å, with a dipole correction. Its k-mesh is 2×2 shifted for structures and 3×3 shifted for energies, which are extrapolated from a Gaussian smearing of 0.2 eV. Each energy had a search for lower electronic states. rev-vdW-DF2's also tested for a magnet, and the other methods have spin only where it found one. Wavenumbers are with the slab held still, so by the reduced mass the stretch of a bond to one of its atoms is too low, by up to about half where that atom is much the lighter. Reactants and products are each at their lowest found, and apart, from runs that aren't among those timed here. Atoms count as bonded within 1.22 times the sum of their covalent radii plus 0.1 Å, and hollows of different stacking aren't told apart.", "search": "The learned potential PET-MAD began 18 scans and 40 guesses with the bonds half made, and refined the lowest, which it also tried at 24 other places. Another learned potential climbed from 32 copies of the lowest tops. DFT tried 2 of the lowest paths, and a lower one may exist. Moves between sites and conformers are taken to be faster than the step. One calculator jumped between all these structures, which is the likely cause of any warning on its trajectory's energy.", "known_errors": ["Against 15 barriers of small molecules on Ru, Rh, Ir and NiAl, derived from measurements (three are those of functionals that match molecular beams, one of them RPBE), the mean absolute error was 0.41 eV (46% of the mean size) in rev-vdW-DF2, 0.50 (55%) in r²SCAN+rVV10, 0.35 (39%) in optB88-vdW and 0.16 (18%) in RPBE. On average rev-vdW-DF2 put the 7 from the gas 0.56 eV (77%) too low, the 5 splittings on the surface 0.29 eV (31%) too low and the 3 recombinations 0.28 eV (22%) too high. In rev-vdW-DF2, 29 differences between them of over 0.2 eV (0.87 on average) were 58% off, and 86% had the right sign. So rev-vdW-DF2 missed our pass mark (0.2 eV and 25%, with differences under 50% off and 85% right in sign). RPBE met it. Trends between faces are barely tested. No measured case had a halogen, a precursor or a large ligand, or was on Mo or a silicide.", "A random 162 steps were searched again on PET-MAD alone, about three times as hard and from another seed. In rev-vdW-DF2 its top was over 0.1 eV lower (about 14% of a typical barrier) in 24, and that much higher in 11. Only 10 of the lower ones were converged saddles that lead to the products, and those were at most 0.5 eV lower.", "As a test of the program alone, VASP made r²SCAN+rVV10 single points on the same structures for 1099 steps of smaller fragments without spin. Its barriers differed from our DFT code's by a mean 0.004 eV (0.6% of their mean size), and by at most 0.03."], "outcome": "The top is a saddle that was converged on DFT's forces, with a negative curvature along its mode. DFT relaxations from its two sides gave the structures before and after it. Those could stop at 0.05 eV/Å, so either may be a shelf and no true minimum.", "top_above_the_reactants_eV": {"rev-vdW-DF2": 1.59, "r²SCAN+rVV10": 1.63, "optB88-vdW": 1.52, "RPBE": 1.55, "range": "0.11 eV, 7% of their mean size (0.11 eV without RPBE)"}, "reaction_energy_eV": {"rev-vdW-DF2": 0.66, "r²SCAN+rVV10": 0.57, "optB88-vdW": 0.65, "RPBE": 0.66, "range": "0.09 eV, 14% of their mean size (0.09 eV without RPBE)", "signs": "agree"}, "rates": {"about": "By transition-state theory, at kT/h over the highest in free energy of the top and the two sides, with no tunnelling, diffusion or count of equivalent paths. Where two fragments meet, a constant is per site, and is to be multiplied by both coverages. The adsorbate's atoms vibrate harmonically on a rigid slab, with imaginary modes and those under 50 cm⁻¹ raised to that, which understates the entropy of what is loosely bound.", "°C": [200, 300, 400], "forward": {"rev-vdW-DF2_zero_point_change_to_the_top_eV": -0.09, "rev-vdW-DF2_prefactor_over_the_top_at_300_°C_per_s": "1.3e+13", "log10_rate_constant_per_s": {"rev-vdW-DF2": [-3.0, -0.1, 1.9], "r²SCAN+rVV10": [-3.4, -0.5, 1.6], "optB88-vdW": [-2.2, 0.5, 2.4], "RPBE": [-2.6, 0.2, 2.2], "range": [1.2, 1.0, 0.8], "range_without_RPBE": [1.2, 1.0, 0.8]}}, "backward": {"rev-vdW-DF2_zero_point_change_to_the_top_eV": -0.03, "rev-vdW-DF2_prefactor_over_the_top_at_300_°C_per_s": "9.0e+12", "log10_rate_constant_per_s": {"rev-vdW-DF2": [3.3, 5.0, 6.2], "r²SCAN+rVV10": [1.9, 3.9, 5.2], "optB88-vdW": [4.0, 5.6, 6.7], "RPBE": [3.7, 5.3, 6.5], "range": [2.1, 1.7, 1.5], "range_without_RPBE": [2.1, 1.7, 1.5]}}}, "in_rev-vdW-DF2": {"apart": {"cyclo[CCCHCHCH]*": "C to 1 Si (×2); C to 1 Co and 1 Si", "CHCHCHCC*": "C to 1 Co and 1 Si (×3)"}, "along_the_path": {"before": {"eV_against_the_top_on_the_structures_mesh": -1.6, "parting_C2–C3_Å": 1.5, "bonded": "C to 1 Co and 1 Si (×2); C to 1 Si"}, "top": {"eV_against_the_top_on_the_structures_mesh": 0.0, "parting_C2–C3_Å": 2.51, "bonded": "C to 1 Co and 1 Si (×2); C to 1 Si"}, "after": {"eV_against_the_top_on_the_structures_mesh": -0.73, "parting_C2–C3_Å": 3.65, "bonded": "C to 1 Co and 1 Si (×3)"}}, "at_the_top": {"bonds_to_the_slab_Å": {"C1–Si(s)": [1.93], "C1–Co(s)": [2.33], "C2–Si(s)": [1.86], "C2–Co(s)": [1.94], "C3–Si(s)": [1.9]}, "own_bonds_Å": {"C1–C2": 1.39, "C3–H4": 1.1, "C3–C5": 1.41, "C5–H6": 1.1, "C1–C7": 1.43, "C5–C7": 1.38, "C7–H8": 1.09}, "bader_charge_e": -2.0, "bader_charges_e": {"C1": -0.59, "C2": -0.88, "C3": -0.68, "H4": 0.05, "C5": 0.0, "H6": 0.05, "C7": -0.01, "H8": 0.05}, "work_function_eV": {"clean": 5.15, "with_it": 4.62}, "d_band_centre_of_the_bonded_atoms_when_clean_eV": -1.26, "largest_move_of_a_slab_atom_Å": 0.19, "wavenumbers_cm-1": "291i 127 154 272 289 315 425 483 543 651 684 775 823 895 1020 1054 1119 1217 1331 1387 1439 3011 3033 3100", "structure_Å": "C1 0.00 0.00 1.44; C2 1.34 0.13 1.10; C3 1.08 2.46 2.00; H4 1.76 3.17 2.49; C5 0.00 1.98 2.76; H6 -0.35 2.55 3.63; C7 -0.65 0.82 2.41; H8 -1.62 0.53 2.82; Co(s) 0.76 0.51 -0.71; Si(s) -1.10 -0.77 0.06; Si(s) 2.74 -0.64 0.16; Si(s) 0.98 2.66 0.12"}}, "run_times": ["a search for a fragment's poses with the learned potential PET-MAD (116 atoms): 1,027 s on 16 vCPUs (AMD EPYC).", "a search for a step's saddles with the learned potential PET-MAD (116 atoms): 1,840 s on 16 vCPUs (AMD EPYC).", "rev-vdW-DF2 search for a saddle and its ends in our DFT code, with the learned potential PET-MAD choosing the steps (116 atoms): 881 s on 16 vCPUs (AMD EPYC).", "rev-vdW-DF2 relaxation of a slab in our DFT code (108 atoms): 32 s on 16 vCPUs (AMD EPYC).", "rev-vdW-DF2 single point on a slab in our DFT code, with a search for lower electronic states, 3 runs (108 to 116 atoms): 19 to 395 s each on 16 vCPUs (AMD EPYC).", "r²SCAN+rVV10 single point on a slab in our DFT code, with a search for lower electronic states, 2 runs (108 to 116 atoms): 115 to 208 s each on 16 vCPUs (AMD EPYC).", "optB88-vdW single point on a slab in our DFT code, with a search for lower electronic states, 2 runs (108 to 116 atoms): 45 to 100 s each on 16 vCPUs (AMD EPYC).", "RPBE single point on a slab in our DFT code, with a search for lower electronic states, 2 runs (108 to 116 atoms): 34 to 55 s each on 16 vCPUs (AMD EPYC).", "searches for saddles and their ends with a learned potential, and not DFT (116 atoms): 34 s on one shared H100.", "rev-vdW-DF2 force constants of an adsorbate by finite differences in our DFT code, 2 runs (116 atoms): 456 to 556 s each on 16 vCPUs (AMD EPYC)."]}